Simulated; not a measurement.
{"formula": "YNiIn2", "space_group": "Cmcm", "property": "shifts of the vibrations at Γ with pressure", "method": {"name": "harmonic modes at Γ, from force constants by perturbation theory in r²SCAN, in cells with 2% less and more volume, with the shape and atoms relaxed", "program": "The DFT code, with our own scripts for the modes and their slopes", "known_error": "In our only test on a metal, Sb, the slope was nearly twice the measured one, while in 14 insulators without moments, half of 62 measured slopes, all under 10 cm⁻¹ per GPa, were met within 0.4."}, "notes": ["A Grüneisen parameter is −d ln ν/d ln V, and a slope is that times the frequency over the bulk modulus, both at zero pressure and 0 K.", "In our tests, two codes' Grüneisen parameters differed by up to 0.15 for lines above 170 cm⁻¹, and mostly by up to 0.4 for those from 90 to 150, and none under 90 was compared. For a line near 90 cm⁻¹ that pressure softens fast, they were −5.9 and −4.4.", "In our tests on 20 non-magnetic metals in r²SCAN, 1.5 times the k-points along each axis changed the highest line's Grüneisen parameter by 3% or less in 18, and by 10 and 14% in the other two.", "The k-points can move a metal's low modes far: in our tests a denser mesh raised one by half in one metal, and made a large imaginary one real in another."], "caution": "Some of these results are doubtful; see the notes after them.", "values": {"highest_mode_slope_cm-1_per_GPa": 3.6, "highest_mode_gruneisen_parameter": 1.63, "least_gruneisen_parameter_of_modes_from_50_cm-1": 1.4, "modes": [{"frequency_cm-1": 83, "symmetry": "B1u", "allowed_in": "infrared", "gruneisen_parameter": 1.6, "slope_cm-1_per_GPa": 1.5, "kinetic_energy_and_motion": "In 93%"}, {"frequency_cm-1": 94, "symmetry": "B3g", "allowed_in": "Raman", "gruneisen_parameter": 1.7, "slope_cm-1_per_GPa": 1.9, "kinetic_energy_and_motion": "In 72%, Y 24%"}, {"frequency_cm-1": 95, "symmetry": "B1g", "allowed_in": "Raman", "gruneisen_parameter": 1.4, "slope_cm-1_per_GPa": 1.5, "kinetic_energy_and_motion": "In 65%, Ni 18%, Y 17%"}, {"frequency_cm-1": 99, "symmetry": "Ag", "allowed_in": "Raman", "gruneisen_parameter": 2.0, "slope_cm-1_per_GPa": 2.2, "kinetic_energy_and_motion": "Y 58%, In 42%"}, {"frequency_cm-1": 105, "symmetry": "Au", "allowed_in": "neither Raman nor infrared", "gruneisen_parameter": 2.0, "slope_cm-1_per_GPa": 2.3, "kinetic_energy_and_motion": "In 100%"}, {"frequency_cm-1": 119, "symmetry": "B3g", "allowed_in": "Raman", "gruneisen_parameter": 1.9, "slope_cm-1_per_GPa": 2.5, "kinetic_energy_and_motion": "In 86%"}, {"frequency_cm-1": 123, "symmetry": "Ag", "allowed_in": "Raman", "gruneisen_parameter": 1.6, "slope_cm-1_per_GPa": 2.2, "kinetic_energy_and_motion": "Ni 78%, In 20%"}, {"frequency_cm-1": 126, "symmetry": "B2g", "allowed_in": "Raman", "gruneisen_parameter": 1.5, "slope_cm-1_per_GPa": 2.2, "kinetic_energy_and_motion": "In 100%"}, {"frequency_cm-1": 133, "symmetry": "B2u", "allowed_in": "infrared", "gruneisen_parameter": 2.5, "slope_cm-1_per_GPa": 3.8, "kinetic_energy_and_motion": "Y 68%, In 22%"}, {"frequency_cm-1": 134, "symmetry": "B1g", "allowed_in": "Raman", "gruneisen_parameter": 2.0, "slope_cm-1_per_GPa": 3.0, "kinetic_energy_and_motion": "Y 75%, Ni 22%"}, {"frequency_cm-1": 137, "symmetry": "B1u", "allowed_in": "infrared", "gruneisen_parameter": 1.7, "slope_cm-1_per_GPa": 2.6, "kinetic_energy_and_motion": "Y 69%, In 18%"}, {"frequency_cm-1": 138, "symmetry": "B3u", "allowed_in": "infrared", "gruneisen_parameter": 2.4, "slope_cm-1_per_GPa": 3.8, "kinetic_energy_and_motion": "Y 73%, Ni 15%"}, {"frequency_cm-1": 146, "symmetry": "B2u", "allowed_in": "infrared", "gruneisen_parameter": 1.8, "slope_cm-1_per_GPa": 3.0, "kinetic_energy_and_motion": "Ni 69%, In 29%"}, {"frequency_cm-1": 156, "symmetry": "B3g", "allowed_in": "Raman", "gruneisen_parameter": 1.8, "slope_cm-1_per_GPa": 3.1, "kinetic_energy_and_motion": "Y 69%, In 28%"}, {"frequency_cm-1": 157, "symmetry": "Ag", "allowed_in": "Raman", "gruneisen_parameter": 2.0, "slope_cm-1_per_GPa": 3.6, "kinetic_energy_and_motion": "In 73%, Y 26%"}, {"frequency_cm-1": 168, "symmetry": "B2u", "allowed_in": "infrared", "gruneisen_parameter": 1.7, "slope_cm-1_per_GPa": 3.2, "kinetic_energy_and_motion": "In 88%"}, {"frequency_cm-1": 181, "symmetry": "Ag", "allowed_in": "Raman", "gruneisen_parameter": 1.94, "slope_cm-1_per_GPa": 4.0, "kinetic_energy_and_motion": "In 65%, Ni 21%"}, {"frequency_cm-1": 183, "symmetry": "B3u", "allowed_in": "infrared", "gruneisen_parameter": 1.97, "slope_cm-1_per_GPa": 4.1, "kinetic_energy_and_motion": "Ni 69%, In 28%"}, {"frequency_cm-1": 188, "symmetry": "B1u", "allowed_in": "infrared", "gruneisen_parameter": 1.84, "slope_cm-1_per_GPa": 3.9, "kinetic_energy_and_motion": "Ni 70%, In 28%"}, {"frequency_cm-1": 190, "symmetry": "B1g", "allowed_in": "Raman", "gruneisen_parameter": 1.98, "slope_cm-1_per_GPa": 4.3, "kinetic_energy_and_motion": "Ni 60%, In 31%"}, {"frequency_cm-1": 198, "symmetry": "B3g", "allowed_in": "Raman", "gruneisen_parameter": 1.63, "slope_cm-1_per_GPa": 3.6, "kinetic_energy_and_motion": "Ni 78%"}], "bulk_modulus_GPa": 88, "percent_change_of_axes_for_1_percent_of_volume": {"a": 0.26, "b": 0.41, "c": 0.33}}, "structure": {"cell": {"a": 4.311, "b": 10.467, "c": 7.3}, "sites": [["Y", "4c", 0, 0.0674, 0.25], ["Ni", "4c", 0, 0.7876, 0.25], ["In", "8f", 0, 0.3553, 0.0496]], "relaxed_in": "r²SCAN", "starting_structure": "a measured one from the Crystallography Open Database"}, "ground_state": {"method": "r²SCAN", "program": "dft", "energy_above_hull_meV_per_atom": 0, "magnetic_order": "none"}, "notes_on_the_results": {"notes": ["If it's really a metal, free electrons largely hide the infrared lines.", "A separate calculation of its harmonic spectrum, by frozen waves, found no imaginary mode at its own wavevectors."]}, "run_times": {"this_property": ["r²SCAN relaxation in a fixed cell, 6 runs (8 atoms, 540 k-points): from 12 s (2 steps) to 19 s (4 steps) on 16 vCPUs (AMD EPYC), summing to 93 s.", "r²SCAN DFPT Γ-point phonons with their ground state, 3 runs (8 atoms, 540 k-points): 8.5 to 11 min each on 16 vCPUs (AMD EPYC), summing to 28 min.", "Together these used 7.8 vCPU-hours."]}}